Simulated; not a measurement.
{"formula": "Hg(HF2)2", "space_group": "Fddd", "property": "Bader charges", "method": {"name": "r²SCAN, with Bader's analysis of the density", "program": "our DFT code", "known_error": "In our tests on over 100 crystals, our DFT code's and VASP's mean charges of an element differed by 0.01 e in the median, and by about 0.3 e at most, in perchlorates, where our DFT code's match a calculation with all the electrons."}, "notes": ["A Bader charge is not an oxidation state: in a salt it's usually smaller, and in an alloy it also counts how the atoms share the space.", "Our own script averages the atoms' charges, and gives any maximum of the density on a bond between two like atoms of a non-metal or metalloid to those atoms.", "The values leave out spin–orbit coupling.", "The remaining notes are on the crystal's structure and ground state.", "The gap of a halide in r²SCAN is typically 25 to 35% too narrow, by our tests.", "With spin–orbit coupling a gap in r²SCAN is usually too narrow, so it needn't be nearer the real one than the gap without."], "caution": "The crystal's structure or ground state is in some doubt; see the notes after the results.", "values": {"mean_charges_e": {"Hg": 1.44, "H": 0.74, "F": -0.73}, "mean_basin_volumes_Å3": {"Hg": 16.6, "H": 0.9, "F": 14.5}}, "structure": {"origin_choice": 2, "cell": {"a": 5.579, "b": 10.322, "c": 10.62}, "sites": [["Hg", "8a", 0.125, 0.125, 0.125], ["H", "16g", 0.125, 0.125, 0.5042], ["F", "32h", 0.0319, 0.3048, 0.9929]], "relaxed_in": "r²SCAN", "starting_structure": "a calculated one, made by putting other elements into a structure from the Materials Project or the Crystallography Open Database and relaxing it with the learned potential PET-OMat"}, "ground_state": {"method": "r²SCAN", "program": "our DFT code", "energy_above_hull_meV_per_atom": 0, "magnetic_order": "none"}, "notes_on_the_results": {"notes": ["The remaining notes are on the crystal's structure and ground state.", "Learned potentials relaxed some other structures of this formula and put them higher, and DFT didn't calculate them, so one may still be lower."]}, "run_times": {"this_property": ["Our DFT code, r²SCAN single point with Bader charges (14 atoms, 256 k-points): 10 s on 4 vCPUs (AMD EPYC)."]}}